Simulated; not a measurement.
{"formula": "Eu2B5O9Br", "space_group": "Pnn2", "property": "band gap and magnetic moments under pressure", "method": {"name": "r²SCAN, from cells of slightly less and more volume with the shape and atoms relaxed, at 0 K", "program": "dft", "known_error": "In our tests of r²SCAN on nine mostly stiff crystals without moments, the gap's dE/d ln V was on average 1.0 eV from the measured one and its dE/dP 7 meV per GPa, though a soft crystal's error per GPa can be many times that, and those tests say nothing of a magnet's slopes."}, "notes": ["The remaining notes are on the crystal's structure and ground state.", "r²SCAN can make the volume of a compound of divalent Eu 5% too small.", "r²SCAN puts europium's filled 4f states too high, so the real gap may be much wider than r²SCAN's.", "r²SCAN can choose the wrong magnetic order, or give one to a crystal that really has none."], "caution": "Some of these results are doubtful; see the notes after them.", "values": {"gap_slope_with_pressure_meV_per_GPa": null, "gap_slope_with_log_volume_eV": null, "least_direct_gap_slope_with_log_volume_eV": null, "log_moment_slope_with_log_volume": 0.0, "hydrostatic_bulk_modulus_GPa": 74.9}, "structure": {"cell": {"a": 11.377, "b": 11.508, "c": 6.48}, "sites": [["Eu", "4c", 0.0519, 0.2454, 0], ["Eu", "4c", 0.2376, 0.4665, 0.3444], ["B", "4c", 0.0015, 0.7502, 0.4687], ["B", "4c", 0.1734, 0.7248, 0.6963], ["B", "4c", 0.2006, 0.813, 0.3444], ["B", "4c", 0.2212, 0.2048, 0.5282], ["B", "4c", 0.2365, 0.0358, 0.3054], ["O", "4c", 0.0459, 0.715, 0.6533], ["O", "4c", 0.0725, 0.7924, 0.3158], ["O", "4c", 0.1158, 0.2622, 0.4249], ["O", "4c", 0.1799, 0.7535, 0.9143], ["O", "4c", 0.2125, 0.0763, 0.4977], ["O", "4c", 0.2282, 0.2214, 0.7479], ["O", "4c", 0.228, 0.8148, 0.5662], ["O", "4c", 0.2319, 0.9231, 0.244], ["O", "4c", 0.2318, 0.6122, 0.65], ["Br", "2a", 0, 0, 0.8669], ["Br", "2b", 0, 0.5, 0.1278]], "relaxed_in": "r²SCAN", "starting_structure": "a calculated one from the Materials Project"}, "ground_state": {"method": "r²SCAN", "program": "dft", "energy_above_hull_meV_per_atom": 0, "band_gap_eV": 1.16, "magnetic_order": "ferromagnetic"}, "notes_on_the_results": {"notes": ["With 2% less and more volume (steps of 0.02 in ln V), and the shape and atoms relaxed, in the same magnetic order, the pressure changes by +1.58 and −1.42 GPa, which is a bulk modulus of 74.9 GPa. Each 1% of volume changes a by 0.40%, b by 0.43% and c by 0.18%.", "The r²SCAN gap changes by −3 meV when squeezed and by −28 meV when stretched. Those make no single slope. The squeezed side alone gives a dE/d ln V of 0.16 eV and the stretched side −1.39, and neither counts as a result.", "The least direct gap changes by −2 meV when squeezed and by −28 meV when stretched. Those make no single slope. The squeezed side alone gives a dE/d ln V of 0.08 eV and the stretched side −1.39, and neither counts as a result.", "The integral of the spin density's size, which is 0.84 μB per atom, changes by −0.01% when squeezed and by +0.01% when stretched, so d ln m/d ln V is 0.00. The net moment doesn't change."]}, "run_times": {"this_property": ["r²SCAN relaxation in a fixed cell, 6 runs (68 atoms, 54 k-points, spin-polarised): from 1.7 min (1 step) to 13 min (5 steps) on 16 vCPUs, summing to 40 min.", "r²SCAN single point with band energies, 3 runs (68 atoms, 54 k-points, bands at 19 k-points, spin-polarised): 71 s to 1.8 min each on 16 vCPUs (AMD EPYC), summing to 4.4 min.", "Together these used 12 vCPU-hours."]}}